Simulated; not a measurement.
{"formula": "SrAu3Ge2", "space_group": "C2/m", "property": "orbital make-up of the electronic states", "method": {"name": "r²SCAN, with Löwdin's projections of the states", "program": "our DFT code", "known_error": "In our tests on 61 crystals, our DFT code and VASP agreed within 0.05 eV on a centre and 1 point on a share nine times in ten, but another choice of orbitals often changes a share by 10 to 60% of itself, and typically moves a centre by 0.1 eV, or by 0.3 for an early metal's d and 0.7 for a metal's p."}, "notes": ["Our DFT code projects the states on free atoms' orbitals, made orthogonal by Löwdin's method, and our own script averages over energy, so counts and shares are approximate.", "A shell's centre is the mean energy of the middle 80% of its filled states, over all its element's atoms, and its marks are the means around their 10% and 90% points. Its count includes its share of the bonds, so a formally empty shell has one too.", "Energies are from the Fermi level, and states are counted down to −12 eV, or −17 for Ge 4s and Ge 4p. A shell may have gaps between its marks, so its centre is a mean and needn't be a level. Weight in a distant band can pull a mark far out, and the centre too.", "Densities of states are of both spins, and are converged to about 5%, except beside narrow peaks and in dips. Those at the Fermi level are averaged over about 0.1 eV, so beside a steep edge they take in its tail.", "The rest of the states lies in shells that aren't named, such as most elements' outer s, or in no orbital, as between the atoms. Most metals' empty p shells aren't projected on, so their neighbours' counts and shares take in part of that weight.", "The empty d shell of Sr is projected on for the shares, and not for the counts.", "The d shell of Sr is wide enough to take in part of the neighbours' states, so its weight at the Fermi level can be too high.", "These states are calculated without spin–orbit coupling, which would split Au 5d."], "values": {"filled_shells": {"Au 5d": {"electrons_per_atom": 9.7, "centre_eV": -4.74, "lower_mark_eV": -6.1, "upper_mark_eV": -3.3}, "Ge 4s": {"electrons_per_atom": 1.6, "centre_eV": -8.8, "lower_mark_eV": -10.8, "upper_mark_eV": -2.4}, "Ge 4p": {"electrons_per_atom": 3.2, "centre_eV": -3.39, "lower_mark_eV": -6.5, "upper_mark_eV": -0.5}}, "states_at_the_fermi_level_per_eV_per_atom": 0.37, "mean_states_per_eV_per_atom_in_ranges_from_the_fermi_level": {"−1.5 to 0 eV": 0.39, "−0.3 to 0 eV": 0.39, "0 to 0.3 eV": 0.39, "0 to 1.5 eV": 0.27}, "shares_at_the_fermi_level_percent": {"Ge 4p": 50, "Au 5d": 16, "Sr 4d": 15, "Ge 4s": 4, "the rest": 14}, "states_at_the_fermi_level_per_eV_per_atom_of_its_element": {"Sr 4d": 0.34, "Au 5d": 0.12, "Ge 4s": 0.039, "Ge 4p": 0.56}}, "structure": {"cell": {"a": 16.701, "b": 4.47, "c": 7.543, "beta": 114.36}, "sites": [["Sr", "4i", 0.1521, 0, 0.0759], ["Au", "4i", 0.0444, 0, 0.3616], ["Au", "4i", 0.3184, 0, 0.5905], ["Au", "4i", 0.3803, 0, 0.2749], ["Ge", "4i", 0.1887, 0, 0.677], ["Ge", "4i", 0.489, 0, 0.8231]], "relaxed_in": "r²SCAN", "starting_structure": "a calculated one from the Alexandria database"}, "ground_state": {"method": "r²SCAN", "program": "our DFT code", "energy_above_hull_meV_per_atom": 63, "magnetic_order": "none"}, "notes_on_the_results": {"notes": ["Within 1.5 eV of the Fermi level the density of states, per eV and atom and averaged over about 0.1 eV, is highest (0.45) at −0.95 eV. Within 1.5 eV of the Fermi level it is lowest (0.20) at +0.85 eV."]}, "run_times": {"this_property": ["Our DFT code, r²SCAN single point with density of states, 2 runs (12 atoms, 320 k-points, 2,250-point k-mesh for the density of states): 70 to 84 s each on 16 vCPUs (AMD EPYC).", "Of these, the runs added for the analysis of the shells (methods run: r²SCAN) used 19 vCPU-minutes.", "Of these, the runs added for the analysis of the Fermi level (methods run: r²SCAN) used 22 vCPU-minutes.", "A calculation may also rest on runs that weren't added for it."]}}